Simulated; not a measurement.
{"step": "SiHOC(CH3)(CHC(CH3)(O))* → acac* + SiH*", "abbreviations": {"acac": "acetylacetonate, C5H7O2"}, "face": "CsCl-type RuSi(110)", "about": "Part of a network of reactions for the thermal atomic layer deposition of RuSi on itself. The slab was cut from the crystal at rev-vdW-DF2's lattice (a = 2.931 Å), and is 6.3 Å thick, with its lowest 50% of atoms held and Ru and Si outermost. In rev-vdW-DF2 it had the lowest surface energy of 8 endings of 5 low-index faces that aren't polar, each in its smallest cell, at chemical potentials midway between those of the film's equilibria with its two neighbouring solids. In rev-vdW-DF2's tests of this slab with Cl, CO and an adatom, a finer k-mesh than the energies' moved an energy of adsorption by up to 0.03 eV (1.5%), a wider cell (where the site was the same) by 0.02 eV (1.1%), and more held layers by 0.04 eV (2.2%), where the percentages are of those energies' mean size. The film is taken to be this form of the crystal, though it may grow in another, or be amorphous.", "method": "Plane-wave PAW DFT in our DFT code. rev-vdW-DF2 made the structures and vibrations, from starts that learned potentials proposed, and r²SCAN+rVV10, optB88-vdW and RPBE are single points on those structures. optB88-vdW is close kin to rev-vdW-DF2, so their agreement shows little, and RPBE has no dispersion, so it binds large fragments too weakly. A star marks what is adsorbed. Each fragment is alone in its cell on a clean face, where a film that grows is crowded and rough. Energies are electronic, with no zero-point energy unless they say so. The slab is Ru32Si32, with its lowest 32 atoms held, in a cell of 0.97 nm² by 25 Å, with a dipole correction. Its k-mesh is 2×2 shifted for structures and 3×3 for energies, which are extrapolated from a Gaussian smearing of 0.2 eV. Each energy had a search for lower electronic states. rev-vdW-DF2's also tested for a magnet, and the other methods have spin only where it found one. Wavenumbers are with the slab held still, so by the reduced mass the stretch of a bond to one of its atoms is too low, by up to about half where that atom is much the lighter. Reactants and products are each at their lowest found, and apart, from runs that aren't among those timed here. Atoms count as bonded within 1.22 times the sum of their covalent radii plus 0.1 Å, and hollows of different stacking aren't told apart.", "search": "The learned potential PET-MAD began 18 scans and 40 guesses with the bonds half made, and refined the lowest, which it also tried at 24 other places. Another learned potential climbed from 32 copies of the lowest tops. DFT tried 2 of the lowest paths, and a lower one may exist. Moves between sites and conformers are taken to be faster than the step. One calculator jumped between all these structures, which is the likely cause of any warning on its trajectory's energy.", "known_errors": ["Against 15 barriers of small molecules on Ru, Rh, Ir and NiAl, derived from measurements (three are those of functionals that match molecular beams, one of them RPBE), the mean absolute error was 0.41 eV (46% of the mean size) in rev-vdW-DF2, 0.50 (55%) in r²SCAN+rVV10, 0.35 (39%) in optB88-vdW and 0.16 (18%) in RPBE. On average rev-vdW-DF2 put the 7 from the gas 0.56 eV (77%) too low, the 5 splittings on the surface 0.29 eV (31%) too low and the 3 recombinations 0.28 eV (22%) too high. In rev-vdW-DF2, 29 differences between them of over 0.2 eV (0.87 on average) were 58% off, and 86% had the right sign. So rev-vdW-DF2 missed our pass mark (0.2 eV and 25%, with differences under 50% off and 85% right in sign). RPBE met it. Trends between faces are barely tested. No measured case had a halogen, a precursor or a large ligand, or was on Mo or a silicide.", "A random 162 steps were searched again on PET-MAD alone, about three times as hard and from another seed. In rev-vdW-DF2 its top was over 0.1 eV lower (about 14% of a typical barrier) in 24, and that much higher in 11. Only 10 of the lower ones were converged saddles that lead to the products, and those were at most 0.5 eV lower.", "As a test of the program alone, VASP made r²SCAN+rVV10 single points on the same structures for 1099 steps of smaller fragments without spin. Its barriers differed from our DFT code's by a mean 0.004 eV (0.6% of their mean size), and by at most 0.03."], "outcome": "The top is a saddle that was converged on DFT's forces, with a negative curvature along its mode. DFT relaxations from its two sides gave the structures before and after it. Those could stop at 0.05 eV/Å, so either may be a shelf and no true minimum.", "top_above_the_reactants_eV": {"rev-vdW-DF2": 0.87, "r²SCAN+rVV10": 1.02, "optB88-vdW": 0.81, "RPBE": 1.04, "range": "0.23 eV, 25% of their mean size (0.21 eV without RPBE)"}, "reaction_energy_eV": {"rev-vdW-DF2": 0.62, "r²SCAN+rVV10": 0.58, "optB88-vdW": 0.64, "RPBE": 0.42, "range": "0.22 eV, 39% of their mean size (0.06 eV without RPBE)", "signs": "agree"}, "rates": {"about": "By transition-state theory, at kT/h over the highest in free energy of the top and the two sides, with no tunnelling, diffusion or count of equivalent paths. Where two fragments meet, a constant is per site, and is to be multiplied by both coverages. The adsorbate's atoms vibrate harmonically on a rigid slab, with imaginary modes and those under 50 cm⁻¹ raised to that, which understates the entropy of what is loosely bound.", "°C": [200, 300, 400], "forward": {"rev-vdW-DF2_zero_point_change_to_the_top_eV": -0.03, "rev-vdW-DF2_prefactor_over_the_top_at_300_°C_per_s": "4.6e+12", "log10_rate_constant_per_s": {"rev-vdW-DF2": [3.7, 5.3, 6.4], "r²SCAN+rVV10": [2.1, 4.0, 5.3], "optB88-vdW": [4.4, 5.8, 6.9], "RPBE": [1.9, 3.8, 5.2], "range": [2.5, 2.0, 1.7], "range_without_RPBE": [2.3, 1.8, 1.6]}}, "backward": {"rev-vdW-DF2_zero_point_change_to_the_top_eV": -0.01, "rev-vdW-DF2_prefactor_over_the_top_at_300_°C_per_s": "4.1e+11", "log10_rate_constant_per_s": {"rev-vdW-DF2": [9.1, 9.5, 9.8], "r²SCAN+rVV10": [7.1, 7.9, 8.4], "optB88-vdW": [9.9, 10.2, 10.4], "RPBE": [5.1, 6.2, 7.0], "range": [4.8, 4.0, 3.4], "range_without_RPBE": [2.8, 2.3, 2.0]}}}, "in_rev-vdW-DF2": {"apart": {"SiHOC(CH3)(CHC(CH3)(O))*": "C to 1 Ru (×2); O to 1 Si; Si to 2 Ru and 1 Si", "acac*": "O to 1 Ru; C to 1 Ru (×2); O to 1 Si", "SiH*": "Si to 2 Ru and 1 Si"}, "along_the_path": {"before": {"eV_against_the_top_on_the_structures_mesh": -0.38, "parting_O14–Si15_Å": 1.75, "bonded": "O to 1 Si (×2); C to 1 Ru (×2); Si to 1 Ru and 2 Si"}, "top": {"eV_against_the_top_on_the_structures_mesh": 0.0, "parting_O14–Si15_Å": 2.35, "bonded": "O to 1 Si (×2); C to 1 Ru (×2); Si to 2 Ru and 1 Si"}, "after": {"eV_against_the_top_on_the_structures_mesh": -0.1, "parting_O14–Si15_Å": 2.98, "bonded": "O to 1 Si (×2); C to 1 Ru (×2); Si to 2 Ru and 1 Si"}}, "at_the_top": {"bonds_to_the_slab_Å": {"O6–Si(s)": [1.76], "C7–Ru(s)": [2.3], "C9–Ru(s)": [2.19], "O14–Si(s)": [1.77], "Si15–Ru(s)": [2.29, 2.52], "Si15–Si(s)": [2.45]}, "own_bonds_Å": {"C1–C5": 1.49, "C5–O6": 1.34, "C5–C7": 1.4, "C7–C9": 1.51, "C9–C10": 1.52, "C9–O14": 1.46, "Si15–H16": 1.5}, "bader_charge_e": -1.14, "bader_charges_e": {"C1": 0.03, "C5": 0.56, "O6": -1.32, "C7": -0.11, "C9": 0.27, "C10": 0.03, "O14": -1.28, "Si15": 1.13}, "work_function_eV": {"clean": 5.14, "with_it": 4.37}, "d_band_centre_of_the_bonded_atoms_when_clean_eV": -1.33, "largest_move_of_a_slab_atom_Å": 0.57, "wavenumbers_cm-1": "135i 94 118 153 160 202 209 215 231 252 305 309 341 355 408 444 456 501 553 573 616 644 763 833 889 913 992 995 1021 1049 1143 1167 1297 1344 1350 1402 1405 1422 1429 1476 2082 2896 2928 2977 2996 3018 3035 3041", "structure_Å": "C1 0.00 0.00 3.28; H2 0.35 -1.04 3.35; H3 -1.02 0.01 2.86; H4 -0.06 0.43 4.29; C5 0.93 0.84 2.47; O6 0.51 2.10 2.24; C7 2.24 0.46 2.16; H8 2.55 -0.50 2.60; C9 3.36 1.44 1.96; C10 3.58 2.40 3.11; H11 2.70 3.04 3.26; H12 4.44 3.05 2.93; H13 3.76 1.83 4.05; O14 4.53 0.57 1.82; Si15 6.80 1.18 1.62; H16 6.77 1.41 3.11; Si(s) 0.67 2.50 0.54; Ru(s) 1.66 -0.06 0.00; Ru(s) 3.18 2.34 -0.02; Si(s) 4.39 -0.10 0.18; Si(s) 5.73 2.54 -0.11; Ru(s) 8.31 2.25 -0.09; Ru(s) 6.86 -0.26 -0.16"}}, "run_times": ["a search for a fragment's poses with the learned potential PET-MAD (80 atoms): 584 s on 16 vCPUs (Intel Xeon).", "a search for a step's saddles with the learned potential PET-MAD (80 atoms): 715 s on 16 vCPUs (AMD EPYC).", "rev-vdW-DF2 search for a saddle and its ends in our DFT code, with the learned potential PET-MAD choosing the steps, 2 runs (80 atoms): 100 to 1,386 s each on 16 vCPUs (AMD EPYC, Intel Xeon).", "rev-vdW-DF2 relaxation of a slab in our DFT code (64 atoms): 22 s on 16 vCPUs (AMD EPYC).", "rev-vdW-DF2 single point on a slab in our DFT code, with a search for lower electronic states, 3 runs (64 to 80 atoms): 13 to 211 s each on 16 vCPUs (AMD EPYC).", "r²SCAN+rVV10 single point on a slab in our DFT code, with a search for lower electronic states, 2 runs (64 to 80 atoms): 79 to 93 s each on 16 vCPUs (AMD EPYC).", "optB88-vdW single point on a slab in our DFT code, with a search for lower electronic states, 2 runs (64 to 80 atoms): 22 to 89 s each on 16 vCPUs (AMD EPYC).", "RPBE single point on a slab in our DFT code, with a search for lower electronic states, 2 runs (64 to 80 atoms): 19 to 27 s each on 16 vCPUs (AMD EPYC).", "searches for saddles and their ends with a learned potential, and not DFT (80 atoms): 26 s on one shared H100.", "rev-vdW-DF2 force constants of an adsorbate by finite differences in our DFT code, 3 runs (80 atoms): 479 to 925 s each on 16 vCPUs (Intel Xeon)."]}